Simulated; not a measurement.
{"step": "Mo(C2H4)I3* → MoI3* + C2H4*", "face": "Mo(110)", "about": "Part of a network of reactions for the thermal atomic layer deposition of Mo on itself. The slab was cut from the crystal at rev-vdW-DF2's lattice (a = 3.149 Å), and is 6.7 Å thick, with its lowest 50% of atoms held. In rev-vdW-DF2's tests of this slab with Cl, CO and an adatom, a finer k-mesh than the energies' moved an energy of adsorption by up to 0.03 eV (1.5%), a wider cell (where the site was the same) by 0.02 eV (0.8%), and more held layers by 0.02 eV (0.9%), where the percentages are of those energies' mean size. ", "method": "Plane-wave PAW DFT in our DFT code. rev-vdW-DF2 made the structures and vibrations, from starts that learned potentials proposed, and r²SCAN+rVV10, optB88-vdW and RPBE are single points on those structures. optB88-vdW is close kin to rev-vdW-DF2, so their agreement shows little, and RPBE has no dispersion, so it binds large fragments too weakly. A star marks what is adsorbed. Each fragment is alone in its cell on a clean face, where a film that grows is crowded and rough. Energies are electronic, with no zero-point energy unless they say so. The slab is Mo64, with its lowest 32 atoms held, in a cell of 1.12 nm² by 22.5 Å, with a dipole correction. Its k-mesh is 2×2 shifted for structures and 3×3 for energies, which are extrapolated from a Gaussian smearing of 0.2 eV. Each energy had a search for lower electronic states. rev-vdW-DF2's also tested for a magnet, and the other methods have spin only where it found one. Wavenumbers are with the slab held still, so by the reduced mass the stretch of a bond to one of its atoms is too low, by up to about half where that atom is much the lighter. Reactants and products are each at their lowest found, and apart, from runs that aren't among those timed here. Atoms count as bonded within 1.22 times the sum of their covalent radii plus 0.1 Å, and hollows of different stacking aren't told apart.", "search": "The learned potential PET-MAD began 64 scans, and refined the lowest. Another learned potential climbed from 32 copies of the lowest tops. A second search began from a low pose of Mo(C2H4)I3* that DFT had relaxed. DFT tried 5 of the lowest paths, and a lower one may exist. Moves between sites and conformers are taken to be faster than the step. One calculator jumped between all these structures, which is the likely cause of any warning on its trajectory's energy.", "known_errors": ["Against 15 barriers of small molecules on Ru, Rh, Ir and NiAl, derived from measurements (three are those of functionals that match molecular beams, one of them RPBE), the mean absolute error was 0.41 eV (46% of the mean size) in rev-vdW-DF2, 0.50 (55%) in r²SCAN+rVV10, 0.35 (39%) in optB88-vdW and 0.16 (18%) in RPBE. On average rev-vdW-DF2 put the 7 from the gas 0.56 eV (77%) too low, the 5 splittings on the surface 0.29 eV (31%) too low and the 3 recombinations 0.28 eV (22%) too high. In rev-vdW-DF2, 29 differences between them of over 0.2 eV (0.87 on average) were 58% off, and 86% had the right sign. So rev-vdW-DF2 missed our pass mark (0.2 eV and 25%, with differences under 50% off and 85% right in sign). RPBE met it. Trends between faces are barely tested. No measured case had a halogen, a precursor or a large ligand, or was on Mo or a silicide.", "In all 26 whole reactions that were checked against tabulated enthalpies (of metal halides, carbonyls and RuO₄), all four methods put the way from the gaseous precursor to the film too far uphill, by a mean 1.6 to 1.9 eV a molecule (47% to 57% of the mean size). Their spread doesn't show this error, and how it's shared among the steps is unknown.", "A random 162 steps were searched again on PET-MAD alone, about three times as hard and from another seed. In rev-vdW-DF2 its top was over 0.1 eV lower (about 14% of a typical barrier) in 24, and that much higher in 11. Only 10 of the lower ones were converged saddles that lead to the products, and those were at most 0.5 eV lower.", "As a test of the program alone, VASP made r²SCAN+rVV10 single points on the same structures for 1099 steps of smaller fragments without spin. Its barriers differed from our DFT code's by a mean 0.004 eV (0.6% of their mean size), and by at most 0.03."], "outcome": "On the lowest proposed path DFT couldn't converge this step's saddle, so the barrier is only an estimate, which may be too high or too low. The top is no stationary point: DFT relaxed it with its reacting coordinates held where PET-MAD's path was highest, and with springs on any other bond within the adsorbate that was about to part. ", "reaction_energy_eV": {"rev-vdW-DF2": -0.29, "r²SCAN+rVV10": -0.32, "optB88-vdW": -0.28, "RPBE": -0.4, "range": "0.12 eV, 37% of their mean size (0.04 eV without RPBE)", "signs": "agree"}, "in_rev-vdW-DF2": {"apart": {"Mo(C2H4)I3*": "Mo to 3 Mo; C to 1 Mo; C to 3 Mo; H to 1 Mo (×2); I to 3 Mo (×3)", "MoI3*": "Mo to 4 Mo; I to 3 Mo (×3)", "C2H4*": "C to 2 Mo; H to 1 Mo (×2); C to 3 Mo"}, "at_the_top": {"bonds_to_the_slab_Å": {"Mo1–Mo(s)": [2.42, 2.46, 2.55, 3.23], "C2–Mo(s)": [2.35], "C5–Mo(s)": [2.33, 2.36, 2.37], "H6–Mo(s)": [2.02], "H7–Mo(s)": [2.08], "I8–Mo(s)": [2.87, 2.88, 2.91], "I9–Mo(s)": [2.84, 2.88, 2.97], "I10–Mo(s)": [2.83, 2.95, 2.98]}, "own_bonds_Å": {"C2–C5": 1.43, "C5–H6": 1.17, "C5–H7": 1.15, "Mo1–I8": 3.27, "Mo1–I9": 3.27, "Mo1–I10": 3.15}, "bader_charge_e": -1.74, "bader_charges_e": {"Mo1": 0.17, "C2": -0.2, "C5": -0.45, "I8": -0.41, "I9": -0.42, "I10": -0.42}, "work_function_eV": {"clean": 4.84, "with_it": 3.91}, "d_band_centre_of_the_bonded_atoms_when_clean_eV": -0.21, "largest_move_of_a_slab_atom_Å": 0.34, "wavenumbers_cm-1": "35 45 54 56 58 61 79 92 112 114 119 149 166 213 274 296 378 599 708 800 958 1058 1140 1197 1300 1409 2227 2422 3015 3100", "structure_Å": "Mo1 0.00 0.00 1.85; C2 -2.69 2.43 2.54; H3 -1.98 3.15 2.95; H4 -2.85 1.54 3.16; C5 -3.76 2.93 1.74; H6 -3.89 4.08 1.87; H7 -4.78 2.46 1.99; I8 -2.76 -1.68 2.39; I9 1.98 2.55 2.40; I10 2.58 -1.70 2.44; Mo(s) -2.21 1.81 0.33; Mo(s) -1.38 -0.79 0.02; Mo(s) 0.44 1.79 0.09; Mo(s) 1.41 -0.82 0.02; Mo(s) -4.95 1.81 0.03; Mo(s) -3.21 4.36 -0.01; Mo(s) -3.16 -3.36 0.04; Mo(s) -4.17 -0.74 0.07; Mo(s) 3.27 1.75 0.00; Mo(s) 2.23 4.34 0.04; Mo(s) 2.32 -3.39 0.04; Mo(s) 4.14 -0.82 0.06"}}, "doubts": ["Some of these results are doubtful; see the notes after them."], "notes_on_the_results": {"doubts": ["MoI3* is 0.79 eV higher in rev-vdW-DF2 in the lowest pose found with no bond past the usual limit."]}, "run_times": ["a search for a fragment's poses with the learned potential PET-MAD (74 atoms): 1,137 s on 16 vCPUs (Intel Xeon).", "a search for a step's saddles with the learned potential PET-MAD, 2 runs (74 atoms): 1,555 to 2,431 s each on 16 vCPUs (AMD EPYC).", "rev-vdW-DF2 search for a saddle and its ends in our DFT code, with the learned potential PET-MAD choosing the steps, 3 runs (74 atoms): 183 to 4,310 s each on 16 vCPUs (AMD EPYC, Intel Xeon).", "rev-vdW-DF2 relaxation of a slab in our DFT code (64 atoms): 29 s on 16 vCPUs (AMD EPYC).", "rev-vdW-DF2 single point on a slab in our DFT code, with a search for lower electronic states, 3 runs (64 to 74 atoms): 19 to 474 s each on 16 vCPUs (AMD EPYC).", "r²SCAN+rVV10 single point on a slab in our DFT code, with a search for lower electronic states, 2 runs (64 to 74 atoms): 123 to 233 s each on 16 vCPUs (AMD EPYC).", "optB88-vdW single point on a slab in our DFT code, with a search for lower electronic states, 2 runs (64 to 74 atoms): 37 to 76 s each on 16 vCPUs (AMD EPYC).", "RPBE single point on a slab in our DFT code, with a search for lower electronic states, 2 runs (64 to 74 atoms): 32 to 134 s each on 16 vCPUs (AMD EPYC, Intel Xeon).", "searches for saddles and their ends with a learned potential, and not DFT (74 atoms): 10 s on one shared H100.", "rev-vdW-DF2 force constants of an adsorbate by finite differences in our DFT code, 2 runs (74 atoms): 522 to 1,160 s each on 16 vCPUs (AMD EPYC, Intel Xeon)."]}